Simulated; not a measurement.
{"formula": "Zr3FeRh2", "space_group": "P4/mmm", "property": "magnetic moments under pressure", "method": {"name": "r²SCAN, from cells of slightly less and more volume with the shape and atoms relaxed, at 0 K", "program": "dft", "known_error": "In our tests of r²SCAN on three strongly magnetic metals, the net moment's fall with pressure was within 12% of the measured one in two of them, but three times too small in YFe₂, and in 29 crystals whose d ln m/d ln V was 1 or more, another meta-GGA found no magnetic order in half, and typically differed by a factor of two in the rest."}, "notes": ["The remaining notes are on the crystal's structure and ground state.", "r²SCAN puts the magnetic metals Cr, Fe and Co too low in energy beside many of their compounds, so one that has been made can seem unstable, most of all where that element is among its competing phases.", "r²SCAN can give a metal moments that are too large, or that the real one lacks, and can choose the wrong order."], "values": {"log_moment_slope_with_log_volume": 2.42, "hydrostatic_bulk_modulus_GPa": 155}, "structure": {"cell": {"a": 3.264, "c": 9.737}, "sites": [["Zr", "1a", 0, 0, 0], ["Zr", "2g", 0, 0, 0.3404], ["Fe", "1d", 0.5, 0.5, 0.5], ["Rh", "2h", 0.5, 0.5, 0.1632]], "relaxed_in": "r²SCAN", "starting_structure": "a calculated one from the Alexandria database"}, "ground_state": {"method": "r²SCAN", "program": "dft", "energy_above_hull_meV_per_atom": 54, "magnetic_order": "ferromagnetic"}, "notes_on_the_results": {"notes": ["With 2% less and more volume (steps of 0.02 in ln V), and the shape and atoms relaxed, in the same magnetic order, the pressure changes by +3.24 and −2.94 GPa, which is a bulk modulus of 155 GPa. Each 1% of volume changes a by 0.33% and c by 0.34%.", "The integral of the spin density's size, which is 0.53 μB per atom, changes by −4.60% when squeezed and by +5.07% when stretched, so d ln m/d ln V is 2.42. The net moment changes by −0.025 and +0.032 μB per formula unit."]}, "run_times": {"this_property": ["r²SCAN relaxation in a fixed cell, 7 runs (6 atoms, 864 k-points, spin-polarised): from 13 s to 18 s (both of those: 2 steps) on 16 vCPUs (AMD EPYC), summing to 1.9 min."]}}